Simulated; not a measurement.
{"formula": "Np", "space_group": "Pnma", "property": "plasma frequency and Fermi velocity", "method": {"name": "r²SCAN", "program": "The DFT code and BoltzTraP2 26.3.1", "known_error": "In our tests on 28 metals, its plasma frequencies missed the measured ones by 13% in the median and were mostly too high, most of all in the magnets Fe and FeSn, at 1.7 and 2.6 times the measured."}, "notes": ["BoltzTraP2 interpolated the bands from 1580 irreducible k-points. The sums over the Fermi surface are at 300 K, without spin–orbit coupling. The plasma frequency is Drude's, unscreened. All electrons are taken to have one mean free path λ, which isn't calculated. Correlations that make electrons heavier are left out.", "In reality an actinide's 5f bands are much changed by spin–orbit coupling and by correlation, which are left out, so these figures are only a rough guide wherever those bands reach the Fermi level.", "The remaining notes are on the crystal's structure and ground state.", "DFT can miss strong correlation in the 5f bands of neptunium, so the real states at the Fermi level may be quite different."], "caution": "The crystal's structure or ground state is in some doubt; see the notes after the results.", "structure": {"cell": {"a": 6.581, "b": 4.632, "c": 4.769}, "sites": [["Np", "4c", 0.0491, 0.25, 0.2234], ["Np", "4c", 0.319, 0.25, 0.8704]], "relaxed_in": "r²SCAN", "starting_structure": "a measured one from the Crystallography Open Database"}, "values": {"plasma_frequency_eV": 2.52, "rms_fermi_velocity_1e5_m_per_s": 1.48, "resistivity_times_mean_free_path_1e-16_ohm_m2": 12.4, "lowest_plasma_frequency_eV": 2.43, "highest_plasma_frequency_eV": 2.58, "resistivity_times_mean_free_path_along_best_axis_1e-16_ohm_m2": 11.5, "resistivity_times_mean_free_path_along_worst_axis_1e-16_ohm_m2": 14.7}, "ground_state": {"method": "r²SCAN", "program": "dft", "energy_above_hull_meV_per_atom": 0, "magnetic_order": "none"}, "notes_on_the_results": {"notes": ["The plasma frequency is 2.58 eV along c, 2.53 along b and 2.43 along a, with a root mean square of 2.52. On their own k-mesh, these sums have 2.01 states per eV and atom at the Fermi level.", "The resistivity times λ is 11.5 × 10⁻¹⁶ Ω m² along b, 11.6 along c and 14.7 along a, with a harmonic mean of 12.4.", "The remaining notes are on the crystal's structure and ground state.", "Its volume ends 5% smaller than in the measured structure from which it began, which is beyond the usual error."]}, "run_times": {"this_property": ["r²SCAN single point with band energies (8 atoms, 288 k-points, bands at 96 k-points): 54 s on 4 vCPUs (AMD EPYC).", "r²SCAN single point with band energies, 7 runs (8 atoms, 288 k-points): from 19 s (bands at 320 k-points) to 39 s (bands at 790 k-points) on 16 vCPUs (AMD EPYC), summing to 3.3 min.", "BoltzTraP2, band interpolation and Boltzmann transport, 4 runs (8 atoms, 11 bands): from 5 s (96 irreducible k-points) to 17 s (1,580 irreducible k-points) on 4 vCPUs (AMD EPYC), summing to 34 s.", "Together these used 59 vCPU-minutes."]}}